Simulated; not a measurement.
{"material": "amorphous Ga₂O₃", "defect": "B in place of Ga", "method": "These results are calculated by density functional theory, in the hybrid HSE06 unless a key names another functional. The film is modelled by 6 periodic cells, with no surface, which were chosen from 8 for a low energy and a wide gap. First the learned potential PET-MAD-S 1.6 quenched them from the melt at about 50 K/ps, with springs to keep hot anions from pairing. r²SCAN then aged each by keeping whichever of over 100 local disturbances lowered it, and r²SCAN+rVV10 relaxed it to zero stress. Plain r²SCAN then relaxed its atoms once more. Each site is a random Ga atom of a cell. The film only relaxes about the defect, and isn't melted or annealed with it, so an impurity that was there during growth may be bonded otherwise. Our plane-wave PAW DFT code relaxed each charge at fixed volume and spin, first in r²SCAN (500 eV) from distorted starts and from the neighbouring charges' structures, and then in HSE06 (450 eV) from the best of those, at the k-point (¼, ¼, ¼), with Γ too for the band edges. Spin–orbit coupling and zero-point motion are left out. Charged cells have Kumagai and Oba's correction, and vertical levels that of Gake et al., both in our own code, with the film's dielectric constants from perturbation theory in r²SCAN, at Γ in one to three of its cells.", "known_error": "In our tests, mostly on vacancies, H and main-group guests in oxides and nitrides, a site's thermodynamic level in HSE06 moved by 0.05 eV in VASP at the same structures (root mean square), by 0.2 in a cell four times as large, and by 0.2 with 60% more starts, which moved a mean of six sites by 0.1. Most hardly moved, and a few by 1 eV or more. Those starts moved HSE06's vertical levels by 0.4 eV, and formation energies in both HSE06 and r²SCAN by 0.2, apart from two sites in Si₃N₄. Where we compared them, HSE06's gaps of such cells lay from about 1.5 eV under measured ones (SiO₂ and AlN) to about 1 over (Nb₂O₅), so whether a level near an edge is in a real film's gap isn't settled.", "check_against_measurements": "In HSE06, eleven vertical levels in amorphous oxides were 0.9 eV from measured absorption, photoemission and detrapping energies (root mean square), which misses our bar of 0.6, though an absorption also has the attraction that these leave out. The error in a change was 1.2 eV, against 2.1 for predicting none. HSE06's thermodynamic levels in two silicate glasses failed against redox potentials in melts: under 80% of pairs were in order, and changes were worse than predicting none. A melt compensates each charge and these cells don't, and the errors follow the defect's charge, by about 1 eV for each unit.", "definitions": "A level is the Fermi level at which two relaxed charges are equal in energy, whatever barrier lies between them. A vertical level keeps the atoms of its first charge, and has no attraction between electron and hole. Each method's edges are its own highest filled and lowest empty levels of the same cell with nothing added. They can be tail states, and they and the film's own traps can lie on the miscoordinated atoms that a fast quench leaves. U is the level at which a charge gains an electron less that at which it loses one. It is given only at sites where every carrier is on or beside the defect, and the spin on the B changes in both steps with no bond between anions made or broken, so its mean needn't be the difference of the mean levels. A carrier counts as spread if under about half of it lies in a sphere of 15 atoms' volume. So small a cell can't hold a shallow, hydrogen-like state. A state with no unpaired electron is spin-restricted. Each method has its own state of each charge, which is the lowest that it found, except that one with a spread carrier has to be 0.7 eV lower to count, and one with a carrier trapped elsewhere 0.5 eV. Charges that weren't tried can be lower, as the film itself can trap further carriers. A bond is any contact within 0.45 Å of the covalent radii's sum that no third atom bridges at over 80°. Formation energies have the Fermi level at the method's own valence edge, and exchange atoms with α-rhombohedral B and α-Ga. They leave out what the glass itself gained, where undoing the defect shows a gain. If the B held all the change, its formal valence would be the charge plus 3.", "charges_tried": ["+1", "0", "−1"], "sites": 6, "levels": [{"charges": "+1/0", "above_valence_edge_in_hse06_ev": {"mean": 0.89, "standard_deviation": 0.16, "sites": 6}, "below_conduction_edge_in_hse06_ev": {"mean": 2.86, "standard_deviation": 0.21, "sites": 6}, "above_valence_edge_by_site_in_hse06_ev": [0.74, 0.96, 0.9, 1.17, 0.74, 0.83], "above_valence_edge_where_all_carriers_are_on_or_beside_the_defect_in_hse06_ev": {"mean": 0.8, "standard_deviation": 0.09, "sites": 3}, "above_valence_edge_in_r2scan_ev": {"mean": 0.15, "standard_deviation": 0.17, "sites": 6}, "notes_on_hse06": ["At 3 of the 6 sites the spin changes on the atoms beside the B, and hardly on the B itself.", "At 3 of the 6 sites a carrier lies mainly on the film's atoms beyond the defect's first neighbours at charge +1, in a trap that the film has anyway or that the defect made."]}, {"charges": "0/−1", "above_valence_edge_in_hse06_ev": null, "below_conduction_edge_in_hse06_ev": null, "above_valence_edge_by_site_in_hse06_ev": [null, null, null, null, null, null], "notes_on_hse06": ["At all 6 sites there is no value, as a carrier is spread over the cell at charge −1."]}], "vertical_levels": [{"from_charge": "+1", "to_charge": "0", "above_valence_edge_in_hse06_ev": {"mean": 2.8, "standard_deviation": 0.18, "sites": 3}, "below_conduction_edge_in_hse06_ev": {"mean": 1.01, "standard_deviation": 0.21, "sites": 3}, "above_valence_edge_by_site_in_hse06_ev": [2.64, null, 2.99, null, 2.75, null], "notes_on_hse06": ["At 3 of the 6 sites there is no value, as a carrier lay away from the defect, the orbital nearest the gap wasn't the defect's, the changed state wasn't found on it, or a calculation failed. The mean leaves such sites out."]}], "states_in_hse06": [{"charge": "+1", "sites_by_where_its_carriers_lie": {"on or beside the defect": 3, "some trapped elsewhere in the film": 3}, "sites_where_it_is_the_lowest_of_the_charges_tried_somewhere_in_the_gap": 6, "sites_by_unpaired_electrons": {"1": 6}, "sites_by_element_with_most_spin": {"O": 6}, "the_guests_spin_and_bonds_are_of": "the 3 of these sites with no carrier elsewhere", "spin_on_the_added_B_where_the_state_has_unpaired_electrons": {"mean": -0.01, "standard_deviation": 0.01, "sites": 3}, "bonds_of_the_added_B": {"O": {"mean_number": 3.7, "mean_length_angstrom": 1.45}}, "formation_energy_in_r2scan_ev": {"mean": -0.59, "standard_deviation": 0.39, "sites": 6}}, {"charge": "0", "sites_where_it_is_the_lowest_of_the_charges_tried_somewhere_in_the_gap": 6, "sites_by_unpaired_electrons": {"0": 6}, "bonds_of_the_added_B": {"O": {"mean_number": 3.5, "mean_length_angstrom": 1.44}}, "formation_energy_in_r2scan_ev": {"mean": -0.44, "standard_deviation": 0.48, "sites": 6}}, {"charge": "−1", "sites_by_where_its_carriers_lie": {"some spread over the cell": 6}, "sites_where_it_is_the_lowest_of_the_charges_tried_somewhere_in_the_gap": 0}], "film": {"cells": 6, "atoms_in_a_cell": {"Ga": 42, "O": 63}, "atoms_of_all_its_cells_by_number_of_bonds_in_r2scan": {"Ga": {"4": 111, "5": 120, "6": 21}, "O": {"2": 10, "3": 322, "4": 46}}, "density_in_r2scan_rvv10_g_per_cm3": 5.35, "static_dielectric_constant_in_r2scan": 11.3, "electronic_dielectric_constant_in_r2scan": 3.55, "gap_in_hse06_ev": 3.75, "gap_in_r2scan_ev": 2.55, "cells_found_to_trap_one_hole_stably_with_nothing_added_in_hse06": "6 of 6", "level_of_that_hole_above_valence_edge_in_hse06_ev": {"mean": 0.84, "standard_deviation": 0.19, "sites": 6}, "cells_found_to_trap_one_electron_stably_with_nothing_added_in_hse06": "0 of 6"}, "run_times": ["a batch of r²SCAN relaxations in our DFT code, 93 runs (105 atoms): 14 to 888 s each on 16 vCPUs (AMD EPYC).", "a batch of r²SCAN single points in our DFT code, 6 runs (105 atoms): 9 to 13 s each on 16 vCPUs (AMD EPYC).", "a batch of HSE06 relaxations in our DFT code, 33 runs (105 atoms): 89 to 2,618 s each on 16 vCPUs (AMD EPYC).", "a batch of HSE06 single points in our DFT code, 9 runs (105 atoms): 29 to 148 s each on 16 vCPUs (AMD EPYC)."]}